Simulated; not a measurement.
{"property": "capture of carriers at a defect's level", "host": "monoclinic HfO₂", "formula": "HfO2", "space_group": "P2_1/c", "defect": "S on a site of O next to Sr on a site of Hf", "symbol": "S_O–Sr_Hf", "level": "(+2/+1)", "method": "Every value is calculated by DFT, and not measured, in our plane-wave PAW DFT code. Each is under its method's name: the screened hybrid HSE06; DD-r²SCAN, which is r²SCAN with a share of 1/ε∞ = 0.22 of unscreened exact exchange; the middle-range hybrid HISS; or plain r²SCAN, whose gap is too narrow. The cell has 144 sites, on r²SCAN's lattice, with one mean-value k-point and smooth cutoffs centred on 510 eV (HSE06 and HISS) and 540 eV (DD-r²SCAN and r²SCAN). Each charge's start came from a search of many sites, shapes and spins in r²SCAN and HSE06, on an earlier build. HSE06 relaxed those starts. To find two states that a downhill path joins, one charge's structure is then given the other charge and relaxed. Each method relaxed both states at those spins, and followed each along the line through the minima, with closed shells kept unpolarised. Lower electronic states were searched for at both minima's structures, and not at the other points. The points take a looser SCF tolerance than the default, which moved a test's energy by under 0.2 meV. Where the carrier leaves its orbital on the defect, the difference of the two curves is extended as a straight line. Levels have Kumagai and Oba's correction (Phys. Rev. B 89, 195205), and count from that method's own band edges. The ions beyond the cell are added, as a second vibration that a point charge displaces, to the relaxation energies, Huang–Rhys factors, light, barriers and cross-sections. Cross-sections follow Alkauskas, Yan and Van de Walle (Phys. Rev. B 90, 075202), on each method's anharmonic curves. All take HSE06's electron–phonon coupling with the bands within 26 meV of the edge, uncorrected for the cell's charge, and a point charge's Sommerfeld factor at HSE06's harmonic mean mass. That analysis is by our own code. There is no spin–orbit coupling, dispersion term, vibrational entropy or narrowing of the gap by vibrations.", "lab_check": {"result": "This kind missed most of the marks that were set before it was compared with measurements. Only its levels passed. The figures are HSE06's, mostly for Si, Ge and GaN, and no gate oxide or silicon nitride was checked.", "levels": "Passed in HSE06 and DD-r²SCAN, and missed in the other two. 55 of 57 were found, and missed by 0.13 eV on average (10% of the gap), and by up to 0.67. DD-r²SCAN's missed by 0.13, HISS's by 0.18 and r²SCAN's by 0.28. Differences within a host missed by 0.14 eV, which is 90% of their mean size, though those over 0.2 eV had the right sign in 93% of pairs. The only three in oxides (Ga₂O₃ and ZnO) were all about 0.4 eV too shallow (34 to 71% of their depth). HSE06's gaps of GaN and AlN are 8% too narrow, and the other hybrids' 5 to 16% too wide. Oxides' gaps may be further off.", "relaxation_energies": "Missed. 20 were too large by 0.17 eV on average (53% of the measured mean), as an offset and not a factor, and the other hybrids' were larger still. In GaN about 0.07 eV of that comes from how the measured ones are defined. Changes within a host were good to 28%, and those over 0.1 eV had the right sign in 96% of pairs. Ten phonon energies were 37% too low, largely as they leave out the ions beyond the cell.", "light": "Missed. All 16 energies were too low, by 0.45 eV on average (17%; DD-r²SCAN's missed by 12% and HISS's by 11%) and by up to 1.3 in ZnO, though changes over 0.2 eV within a host all had the right sign. Ten widths in GaN were within 11% on average, but their order was unreliable.", "cross_sections": "Missed badly. 30 of 44 got a value. The 16 that release under three times their relaxation energy were off by a median factor of 10, and by up to 10⁵. The other 14 were off by a median factor of about 6,000, and by up to 10¹⁰ or more, nearly all too low, as were all 7 at attractive centres.", "barriers": "Missed. The cross-sections' own had a value for only 11, which missed by 0.02 eV on average, or as much as their size. Of the 16 classical barriers on the curves, 8 were under 0.1 eV, and the rest were 0.12 to 2.3 eV. So a high barrier or a small cross-section here doesn't show that the real capture is slow."}, "known_error": "A random sample, of 69 levels of 25 defects, was repeated in HSE06 in a cell about twice as large, at one k-point. In gaps over 2 eV the levels moved by 0.3% of the gap on average, the relaxation energies by 1.5% of their mean and the barriers by 5% of theirs. In narrower gaps those were 1.3%, 7% and 27%, the last mostly in a few cases. Cross-sections typically moved under twofold, but at worst by over 10⁵ (in Ge). By the later, fuller set of those repeats, about one in nine distances between the minima, and one in seven Huang–Rhys factors, moved by 10% or more. Searching 26 crossings in all coordinates changed their barriers by about 20% of their mean, and lowered 5 by over 0.1 eV. In a small cell, VASP's HSE06 repeated 172 sums of the two relaxation energies to 0.3% of their mean in the wider gaps, and to 0.5% in the narrower. In one more it ended in another electronic state, and was 55% higher. A barrier that rests on an extended curve is rough. Searching 61 defects again, with three times the random moves, found a lower state at 7 of their 183 stable charges (4%).", "definitions": "Q is the mass-weighted distance along the straight line from the higher charge's minimum (x = 0) to the lower's (x = 1). A charge's relaxation energy is its energy at the other's structure above its own minimum. Its phonon energy is from the cell's curvature along Q about that minimum, and its Huang–Rhys factor counts the phonons in its relaxation. A barrier on the curves is the least classical energy at which the two states meet, with the carrier at its band's edge. Tunnelling or a crossing off the line can make a real activation energy far lower, and a repulsive centre's field adds to it. Marcus's is (released − λ)²/4λ, for the mean relaxation energy λ, where the two are within twofold. A capture is inverted if it releases more than the final charge's relaxation energy. Light's energies are vertical ones, between the level and that band's edge. They're given where they lie in the gap and both charges keep the carrier on the defect, and don't show that it glows. A width is at half height, for a Gaussian. It takes one vibration along the line for all those in the cell, and so is narrower than they would give wherever soft and stiff ones both take part. A cross-section is for direct capture by many phonons alone, into one final structure, and is the coefficient over √(3kT/m), with the density-of-states mass. It leaves out capture through excited or hydrogen-like states, other vibrations, Auger capture and light, so a real one can be far larger. The carrier is taken to be in its band, though many oxides trap holes by themselves. A host's atom between the sites, with an empty site beside it, has sometimes just swung aside by about 1 Å, with its bonds whole. A small v is a vacancy.", "notes_with_values_in_HSE06_unless_they_name_another_method": ["In this host HSE06 traps a hole with no defect, about 0.11 eV from its band's edge. So a defect binds one only by as much as its level is deeper than that.", "Some of these results are doubtful; see the notes after them."], "band_gap_eV": {"HSE06": 5.72, "DD-r²SCAN": 6.58, "HISS": 6.58, "r²SCAN": 4.59}, "level_above_valence_band_eV": {"HSE06": 3.84, "DD-r²SCAN": 4.24, "HISS": 4.44, "r²SCAN": 3.04}, "distance_between_the_minima_u½Å": {"HSE06": 3.44, "DD-r²SCAN": 3.47, "HISS": 3.48, "r²SCAN": 3.44}, "longest_move_of_an_atom_Å": {"HSE06": 0.28, "DD-r²SCAN": 0.29, "HISS": 0.29, "r²SCAN": 0.28}, "part_of_each_relaxation_energy_from_ions_beyond_the_cell_eV": 0.28, "states": [{"charge": 2, "net_spin_μB": 0, "structure_in_HSE06": "One Sr lies 0.51 Å from a 7-fold site of Hf, with 7 O at 2.20 to 2.84 Å and 1 S at 2.97 Å. A 3-fold site of O is empty, 3.32 Å from the S and 1.69 Å from the Sr. Those two atoms are 2.97 Å apart.", "relaxation_energy_eV": {"HSE06": 1.28, "DD-r²SCAN": 1.33, "HISS": 1.38, "r²SCAN": 1.22}, "phonon_energy_meV": {"HSE06": 27, "DD-r²SCAN": 27, "HISS": 27, "r²SCAN": 26}, "Huang_Rhys_factor": {"HSE06": 41.0, "DD-r²SCAN": 42.0, "HISS": 43.0, "r²SCAN": 40.0}}, {"charge": 1, "net_spin_μB": 1, "structure_in_HSE06": "One Sr lies 0.52 Å from a 7-fold site of Hf, with 7 O at 2.22 to 2.97 Å and 1 S at 2.96 Å. A 3-fold site of O is empty, 3.32 Å from the S and 1.67 Å from the Sr. Those two atoms are 2.96 Å apart.", "relaxation_energy_eV": {"HSE06": 1.3, "DD-r²SCAN": 1.36, "HISS": 1.41, "r²SCAN": 1.22}, "phonon_energy_meV": {"HSE06": 28, "DD-r²SCAN": 29, "HISS": 29, "r²SCAN": 27}, "Huang_Rhys_factor": {"HSE06": 40.0, "DD-r²SCAN": 41.0, "HISS": 42.0, "r²SCAN": 38.0}}], "electron_capture": {"reaction": "S_O–Sr_Hf(+2) + e⁻ → S_O–Sr_Hf(+1)", "centre": "attractive", "energy_released_eV": {"HSE06": 1.88, "DD-r²SCAN": 2.34, "HISS": 2.13, "r²SCAN": 1.55}, "barrier_rests_on_an_extended_curve_in": "HSE06, DD-r²SCAN, HISS and r²SCAN", "barrier_on_the_curves_eV": {"HSE06": 0.07, "r²SCAN": 0.03}, "Marcus's_barrier_eV": {"HSE06": 0.07, "DD-r²SCAN": 0.18, "HISS": 0.1, "r²SCAN": 0.02}, "emitted_light_eV": {"HSE06": 0.58, "DD-r²SCAN": 0.97, "HISS": 0.72, "r²SCAN": 0.33}, "its_width_at_0_K_eV": {"DD-r²SCAN": 0.53, "HISS": 0.53}, "absorbed_light_that_frees_the_carrier_eV": {"HSE06": 3.17, "DD-r²SCAN": 3.67, "HISS": 3.51, "r²SCAN": 2.77}, "doubts_on_the_cross_section": "An attractive centre often captures much faster through its hydrogen-like states.", "direct_multiphonon_cross_section_at_300_K_cm²": {"HSE06": 2.5e-15, "DD-r²SCAN": 1.2e-16, "HISS": 1.1e-15, "r²SCAN": 8.9e-15}, "its_range_among_the_hybrids_in_decades": 1.3, "in_HSE06": {"coupling_eV_per_u½Å": 0.0051, "coupling_taken_at": "S_O–Sr_Hf(+1)", "Sommerfeld_factor_at_300_K": 21.0, "coefficient_at_300_K_cm³_per_s": 2.3e-08, "cross_section_cm²": {"150 K": 2.7e-15, "450 K": 2.5e-15}, "its_activation_energy_near_300_K_eV": 0.0}}, "hole_capture": {"reaction": "S_O–Sr_Hf(+1) + h⁺ → S_O–Sr_Hf(+2)", "centre": "repulsive", "energy_released_eV": {"HSE06": 3.84, "DD-r²SCAN": 4.24, "HISS": 4.44, "r²SCAN": 3.04}, "Marcus's_barrier_eV": {"HSE06": 1.25, "DD-r²SCAN": 1.55, "HISS": 1.67, "r²SCAN": 0.68}, "emitted_light_eV": {"HSE06": 2.55, "DD-r²SCAN": 2.91, "HISS": 3.06, "r²SCAN": 1.82}, "its_width_at_0_K_eV": {"HSE06": 0.52, "DD-r²SCAN": 0.53, "HISS": 0.54, "r²SCAN": 0.51}, "absorbed_light_that_frees_the_carrier_eV": {"HSE06": 5.14, "DD-r²SCAN": 5.61, "HISS": 5.85, "r²SCAN": 4.26}, "direct_multiphonon_cross_section_at_300_K_cm²": {"HSE06": "under 1e-24", "DD-r²SCAN": "under 1e-24", "HISS": "under 1e-24", "r²SCAN": "under 1e-24"}, "in_HSE06": {"coupling_eV_per_u½Å": 0.0079, "coupling_taken_at": "S_O–Sr_Hf(+2)", "Sommerfeld_factor_at_300_K": 0.0014}}, "agreement_between_methods": {"the_level_lies": {"in the gap's upper half": "HSE06, DD-r²SCAN, HISS and r²SCAN"}, "the_lower_barrier_on_the_curves_is": {"the electron's": "HSE06, DD-r²SCAN, HISS and r²SCAN"}, "the_electron's_capture_is": {"inverted": "HSE06, DD-r²SCAN, HISS and r²SCAN"}, "the_hole's_capture_is": {"inverted": "HSE06, DD-r²SCAN, HISS and r²SCAN"}, "range_of_λ_among_the_hybrids_as_percent_of_its_mean": 7}, "atoms_in_HSE06": {"orbital_that_takes_the_carrier": "By Löwdin's projections at x = 0.5 and one k-point, which can make like atoms differ, it has 32% on Hf2 (mostly d), 27% on Hf1 (mostly d) and 15% on Sr1 (mostly s), and 3% on the half of the atoms that is furthest from the defect.", "bonds_and_near_distances_that_change_most_Å_from_+2_to_+1": ["Hf1–Hf2 3.75 → 3.48", "Hf6–O4 2.336 → 2.167", "Sr1–Hf1 3.70 → 3.56", "O7–Sr1 2.836 → 2.971", "O11–Hf1 1.999 → 2.113", "Sr1–Hf2 3.52 → 3.42", "Hf7–O9 2.302 → 2.223", "Hf2–O10 2.017 → 2.083", "O4–Hf5 2.373 → 2.308"], "columns": "atom | place at x = 0, in Å from the defect's middle | move to x = 1, in Å | moments at x = 0 and 1, in μB | Bader charges likewise", "nearest_atoms": ["S1 | 0.16 1.92 0.61 | 0.00 -0.01 0.00 | 0.00 0.00 | 1.18 1.19", "Sr1 | -0.83 -0.64 -0.52 | 0.02 -0.01 0.01 | 0.00 0.17 | 1.61 1.54", "O1 | 0.00 0.54 1.44 | -0.01 0.02 0.02 | 0.00 0.01 | -1.35 -1.36", "O2 | 0.22 1.41 -0.93 | -0.01 0.00 0.00 | 0.00 0.01 | -1.33 -1.33", "O3 | -1.93 -1.89 -1.96 | 0.01 0.00 -0.01 | 0.00 0.00 | -1.39 -1.39", "O4 | 2.73 -1.80 0.71 | 0.27 -0.04 0.09 | 0.00 0.05 | -1.42 -1.44", "O5 | 0.16 3.11 2.58 | 0.00 0.00 0.00 | 0.00 0.00 | -1.33 -1.33", "Hf1 | 1.98 -3.01 -0.91 | -0.04 0.12 0.09 | 0.00 0.28 | 2.73 2.47", "O6 | 0.74 4.03 -0.18 | 0.01 0.00 0.00 | 0.00 0.00 | -1.32 -1.33", "O7 | 0.94 -1.87 -2.35 | 0.04 -0.09 -0.13 | 0.00 0.02 | -1.40 -1.40", "O8 | -2.27 -1.90 0.85 | -0.01 0.00 0.01 | 0.00 0.00 | -1.40 -1.40", "Hf2 | 1.64 -0.64 1.99 | 0.00 -0.07 -0.11 | 0.00 0.28 | 2.71 2.45", "Hf4 | -1.68 2.04 2.32 | 0.01 0.00 -0.01 | 0.00 0.00 | 2.71 2.71", "O9 | 0.25 -2.04 2.36 | 0.00 -0.04 0.07 | 0.00 0.02 | -1.38 -1.39", "O10 | 2.12 0.84 3.27 | -0.01 -0.03 -0.05 | 0.00 0.01 | -1.39 -1.40", "Hf5 | 4.10 -0.21 -0.41 | 0.02 0.00 0.01 | 0.00 0.02 | 2.76 2.76", "O11 | 2.93 -4.36 -2.04 | -0.02 0.02 0.03 | 0.00 0.02 | -1.38 -1.40", "Hf6 | 3.66 -3.29 2.24 | 0.02 0.01 0.01 | 0.00 0.01 | 2.76 2.76", "Hf7 | 0.97 -2.79 4.41 | 0.00 0.01 -0.01 | 0.00 0.00 | 2.77 2.77"]}, "curves_in_HSE06": {"columns": "x | Q in u½Å | the cell's energy in eV above its own minimum, of S_O–Sr_Hf(+2) | of S_O–Sr_Hf(+1). Brackets mark a point that the curve leaves out, as one charge's electrons are changing their state there or before it, and a dash one that wasn't obtained.", "points": ["-1.58 | -5.45 | 2.608 | –", "-1.17 | -4.03 | 1.406 | –", "-0.77 | -2.65 | 0.603 | (2.277)", "-0.37 | -1.29 | 0.141 | (1.740)", "0.00 | 0.00 | 0.000 | 1.020", "0.25 | 0.86 | 0.062 | 0.593", "0.50 | 1.72 | 0.249 | 0.270", "0.75 | 2.58 | 0.561 | 0.069", "1.00 | 3.44 | 0.999 | 0.000", "1.36 | 4.67 | 1.845 | 0.147", "1.72 | 5.91 | 2.967 | 0.607", "2.09 | 7.17 | 4.373 | 1.405", "2.47 | 8.49 | 6.118 | 2.604"]}, "host_crystal": {"primitive_cell_Å": ["5.1136 0.0000 -0.0068", "0.0000 5.1816 0.0000", "-0.8647 0.0000 5.2237"], "supercell_matrix": [[-1, 2, -1], [1, 2, 1], [2, -1, -1]], "nearest_image_Å": 12.4, "means_over_directions_in_r²SCAN": {"optical_permittivity": 4.55, "static_permittivity": 17.6, "mean_longitudinal_optical_phonon_meV": 83}, "masses_of_one_band_and_valley_in_HSE06": {"electron": {"density_of_states": 1.6, "harmonic_mean": 1.3}, "hole": {"density_of_states": 3.1, "harmonic_mean": 2.7}}}, "notes_on_the_results": {"notes_with_values_in_HSE06_unless_they_name_another_method": ["In S_O–Sr_Hf(+2), S has left its site.", "This S_O–Sr_Hf(+1) lies 1.26 eV above the lowest that was found at that charge, and so is metastable. The level between the two charges' lowest states is at 2.58 eV from the valence band's edge.", "In S_O–Sr_Hf(+1), S has left its site.", "S_O–Sr_Hf(+1) is never the lowest charge (a negative U), by at least 0.47 eV: +2 and 0 are equal at 2.11 eV from the valence band's edge."]}, "run_times": ["HSE06 relaxation and search for lower electronic states in our DFT code, 4 runs (144 atoms): 30 to 43 s each on one H100.", "HSE06 in our DFT code: both charges' relaxations, the points of both curves, and the searches for lower electronic states (144 atoms): 212 s on one H100.", "HSE06 relaxation of the perfect supercell, and band edges in the primitive cell, in our DFT code (144 atoms): 19 s on one H200.", "HSE06 electron–phonon couplings with the band edges in our DFT code (144 atoms): 153 s on one H100.", "DD-r²SCAN in our DFT code: both charges' relaxations, the points of both curves, and the searches for lower electronic states (144 atoms): 277 s on one H100.", "DD-r²SCAN relaxation of the perfect supercell, and band edges in the primitive cell, in our DFT code (144 atoms): 17 s on one H200.", "HISS in our DFT code: both charges' relaxations, the points of both curves, and the searches for lower electronic states (144 atoms): 277 s on one H100.", "HISS relaxation of the perfect supercell, and band edges in the primitive cell, in our DFT code (144 atoms): 49 s on one H200.", "r²SCAN in our DFT code: both charges' relaxations, the points of both curves, and the searches for lower electronic states (144 atoms): 1,054 s on 32 vCPUs (Intel Xeon 6975P-C).", "r²SCAN relaxation of the perfect supercell, and band edges in the primitive cell, in our DFT code (144 atoms): 20 s on 32 vCPUs (AMD EPYC)."]}